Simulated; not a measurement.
{"series": "surface segregation, as the dopant changes (its sublattice: Si sites; crystal: 4H-SiC; face: (11-20); cover: H)", "what_changes": "the dopant", "about": "These values are gathered from the members' own records, and the series may have further members that aren't given here. A pair of members is compared in the methods that have both. The methods disagree on it if two put it in opposite orders, each by more than any stated margin, and it's otherwise too close to tell if one is within that margin. Signs are counted likewise. A percentage is null where the mean size is within the margin. Agreement between methods doesn't show that they're right.", "quantities": [{"quantity": "the segregation energy from a deep layer to the lowest site in the outermost layer of the atoms that it replaces, with any cover left in place, in eV", "methods_and_checks": ["Plane-wave PAW DFT on slabs in the DFT code, with no zero-point terms. The structures were relaxed with r²SCAN+rVV10, and any other method is a single point on those. This sort of step missed our check against measurements. Against 6 measured segregation enthalpies on Si(001) and Ge(001), r²SCAN+rVV10 was off by 0.29 eV on average (53% of their mean size), and too low in 4. On the same structures the error was 0.30 eV (53%) in HSE06-D3(BJ), 0.26 eV (47%) in rev-vdW-DF2, 0.28 eV (51%) in RPBE. Of 9 differences over 0.3 eV between those cases, r²SCAN+rVV10 had the right sign in 8, and was off by 0.39 eV (72%) on average. The references are all one laboratory's, from growth that may not have reached equilibrium, and no compound was checked. RPBE has no dispersion term, so can put a state that dispersion binds, as it does a large adsorbed molecule, far too high. The methods' agreement is therefore also counted without it. "], "members": [{"member": "Al", "note": "The program warned of one of its states in HSE06-D3(BJ).", "r²SCAN+rVV10": 0.39, "HSE06-D3(BJ)": 0.34, "rev-vdW-DF2": 0.34, "RPBE": 0.4}, {"member": "B", "note": "Its own record lists a doubt. The program warned of one of its states in HSE06-D3(BJ).", "r²SCAN+rVV10": -0.74, "HSE06-D3(BJ)": -1.02, "rev-vdW-DF2": -0.61, "RPBE": -0.61}, {"member": "N", "note": "Its own record lists a doubt.", "r²SCAN+rVV10": -2.51, "HSE06-D3(BJ)": -2.7, "rev-vdW-DF2": -2.28, "RPBE": -2.41}, {"member": "P", "note": "The program warned of one of its states in HSE06-D3(BJ).", "r²SCAN+rVV10": -0.18, "HSE06-D3(BJ)": -0.2, "rev-vdW-DF2": -0.05, "RPBE": -0.13}], "agreement": {"margin": 0.03, "all methods but RPBE": {"on_each_member's_sign": {"agree": 4, "disagree": 0}, "on_each_pair's_order": {"agree": 6, "disagree": 0}}, "all methods": {"on_each_member's_sign": {"agree": 4, "disagree": 0}, "on_each_pair's_order": {"agree": 6, "disagree": 0}}, "HSE06-D3(BJ) against r²SCAN+rVV10": {"on_each_member's_sign": {"agree": 4, "disagree": 0}, "on_each_pair's_order": {"agree": 6, "disagree": 0}, "mean_difference": -0.135, "mean_absolute_difference_as_percent_of_the_mean_size": 14.1, "mean_absolute_difference_in_changes_between_members_as_percent_of_their_mean_size": 9.9}, "rev-vdW-DF2 against r²SCAN+rVV10": {"on_each_member's_sign": {"agree": 4, "disagree": 0}, "on_each_pair's_order": {"agree": 6, "disagree": 0}, "mean_difference": 0.11, "mean_absolute_difference_as_percent_of_the_mean_size": 14.1, "mean_absolute_difference_in_changes_between_members_as_percent_of_their_mean_size": 9.1}, "RPBE against r²SCAN+rVV10": {"on_each_member's_sign": {"agree": 4, "disagree": 0}, "on_each_pair's_order": {"agree": 6, "disagree": 0}, "mean_difference": 0.0725, "mean_absolute_difference_as_percent_of_the_mean_size": 7.6, "mean_absolute_difference_in_changes_between_members_as_percent_of_their_mean_size": 4.4}}}, {"quantity": "the segregation energy from a deep layer to the lowest site in the second outermost layer of the atoms that it replaces, with any cover left in place, in eV", "methods_and_checks": ["Plane-wave PAW DFT on slabs in the DFT code, with no zero-point terms. The structures were relaxed with r²SCAN+rVV10, and any other method is a single point on those. This sort of step missed our check against measurements. Against 6 measured segregation enthalpies on Si(001) and Ge(001), r²SCAN+rVV10 was off by 0.29 eV on average (53% of their mean size), and too low in 4. On the same structures the error was 0.30 eV (53%) in HSE06-D3(BJ), 0.26 eV (47%) in rev-vdW-DF2, 0.28 eV (51%) in RPBE. Of 9 differences over 0.3 eV between those cases, r²SCAN+rVV10 had the right sign in 8, and was off by 0.39 eV (72%) on average. The references are all one laboratory's, from growth that may not have reached equilibrium, and no compound was checked. RPBE has no dispersion term, so can put a state that dispersion binds, as it does a large adsorbed molecule, far too high. The methods' agreement is therefore also counted without it. "], "members": [{"member": "Al", "note": "The program warned of one of its states in HSE06-D3(BJ).", "r²SCAN+rVV10": 0.1, "HSE06-D3(BJ)": 0.1, "rev-vdW-DF2": 0.1, "RPBE": 0.1}, {"member": "B", "note": "Its own record lists a doubt. The program warned of one of its states in HSE06-D3(BJ).", "r²SCAN+rVV10": -0.16, "HSE06-D3(BJ)": -0.48, "rev-vdW-DF2": 0.04, "RPBE": 0.05}, {"member": "N", "note": "Its own record lists a doubt.", "r²SCAN+rVV10": -0.72, "HSE06-D3(BJ)": -0.82, "rev-vdW-DF2": -0.69, "RPBE": -0.7}, {"member": "P", "note": "The program warned of one of its states in HSE06-D3(BJ).", "r²SCAN+rVV10": -0.06, "HSE06-D3(BJ)": -0.07, "rev-vdW-DF2": 0.01, "RPBE": -0.04}], "agreement": {"margin": 0.03, "all methods but RPBE": {"on_each_member's_sign": {"agree": 2, "disagree": 1, "too_close_to_tell": 1}, "on_each_pair's_order": {"agree": 5, "disagree": 0, "too_close_to_tell": 1}}, "all methods": {"on_each_member's_sign": {"agree": 2, "disagree": 1, "too_close_to_tell": 1}, "on_each_pair's_order": {"agree": 5, "disagree": 1}}, "HSE06-D3(BJ) against r²SCAN+rVV10": {"on_each_member's_sign": {"agree": 4, "disagree": 0}, "on_each_pair's_order": {"agree": 6, "disagree": 0}, "mean_difference": -0.107, "mean_absolute_difference_as_percent_of_the_mean_size": 41.3, "mean_absolute_difference_in_changes_between_members_as_percent_of_their_mean_size": 41.0}, "rev-vdW-DF2 against r²SCAN+rVV10": {"on_each_member's_sign": {"agree": 2, "disagree": 1, "too_close_to_tell": 1}, "on_each_pair's_order": {"agree": 5, "disagree": 0, "too_close_to_tell": 1}, "mean_difference": 0.075, "mean_absolute_difference_as_percent_of_the_mean_size": 28.8, "mean_absolute_difference_in_changes_between_members_as_percent_of_their_mean_size": 25.0}, "RPBE against r²SCAN+rVV10": {"on_each_member's_sign": {"agree": 3, "disagree": 1}, "on_each_pair's_order": {"agree": 5, "disagree": 1}, "mean_difference": 0.0625, "mean_absolute_difference_as_percent_of_the_mean_size": 24.0, "mean_absolute_difference_in_changes_between_members_as_percent_of_their_mean_size": 24.6}}}, {"quantity": "the segregation energy from a deep layer to a bare top site, whose covering atom goes to the gas as half a molecule, in eV", "methods_and_checks": ["Plane-wave PAW DFT on slabs in the DFT code, with no zero-point terms. The structures were relaxed with r²SCAN+rVV10, and any other method is a single point on those. This sort of step missed our check against measurements. Against 6 measured segregation enthalpies on Si(001) and Ge(001), r²SCAN+rVV10 was off by 0.29 eV on average (53% of their mean size), and too low in 4. On the same structures the error was 0.30 eV (53%) in HSE06-D3(BJ), 0.26 eV (47%) in rev-vdW-DF2, 0.28 eV (51%) in RPBE. Of 9 differences over 0.3 eV between those cases, r²SCAN+rVV10 had the right sign in 8, and was off by 0.39 eV (72%) on average. The references are all one laboratory's, from growth that may not have reached equilibrium, and no compound was checked. RPBE has no dispersion term, so can put a state that dispersion binds, as it does a large adsorbed molecule, far too high. The methods' agreement is therefore also counted without it. "], "members": [{"member": "Al", "note": "The program warned of one of its states in HSE06-D3(BJ).", "r²SCAN+rVV10": -0.62, "HSE06-D3(BJ)": -1.04, "rev-vdW-DF2": -0.56, "RPBE": -0.62}, {"member": "B", "note": "Its own record lists a doubt. The program warned of one of its states in HSE06-D3(BJ).", "r²SCAN+rVV10": -2.05, "HSE06-D3(BJ)": -2.54, "rev-vdW-DF2": -1.83, "RPBE": -1.99}, {"member": "N", "note": "Its own record lists a doubt.", "r²SCAN+rVV10": -2.96, "HSE06-D3(BJ)": -3.22, "rev-vdW-DF2": -2.95, "RPBE": -3.23}, {"member": "P", "note": "The program warned of one of its states in HSE06-D3(BJ).", "r²SCAN+rVV10": -1.63, "HSE06-D3(BJ)": -1.64, "rev-vdW-DF2": -1.56, "RPBE": -1.69}], "agreement": {"margin": 0.03, "all methods but RPBE": {"on_each_member's_sign": {"agree": 4, "disagree": 0}, "on_each_pair's_order": {"agree": 6, "disagree": 0}}, "all methods": {"on_each_member's_sign": {"agree": 4, "disagree": 0}, "on_each_pair's_order": {"agree": 6, "disagree": 0}}, "HSE06-D3(BJ) against r²SCAN+rVV10": {"on_each_member's_sign": {"agree": 4, "disagree": 0}, "on_each_pair's_order": {"agree": 6, "disagree": 0}, "mean_difference": -0.295, "mean_absolute_difference_as_percent_of_the_mean_size": 16.3, "mean_absolute_difference_in_changes_between_members_as_percent_of_their_mean_size": 21.5}, "rev-vdW-DF2 against r²SCAN+rVV10": {"on_each_member's_sign": {"agree": 4, "disagree": 0}, "on_each_pair's_order": {"agree": 6, "disagree": 0}, "mean_difference": 0.09, "mean_absolute_difference_as_percent_of_the_mean_size": 5.0, "mean_absolute_difference_in_changes_between_members_as_percent_of_their_mean_size": 8.6}, "RPBE against r²SCAN+rVV10": {"on_each_member's_sign": {"agree": 4, "disagree": 0}, "on_each_pair's_order": {"agree": 6, "disagree": 0}, "mean_difference": -0.0675, "mean_absolute_difference_as_percent_of_the_mean_size": 5.4, "mean_absolute_difference_in_changes_between_members_as_percent_of_their_mean_size": 14.1}}}]}